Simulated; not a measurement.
{"formula": "Ca3TaNb2N6", "space_group": "C2/m", "property": "orbital make-up of the electronic states", "method": {"name": "r²SCAN, with Löwdin's projections of the states", "program": "our DFT code", "known_error": "In our tests on 61 crystals, our DFT code and VASP agreed within 0.05 eV on a centre and 1 point on a share nine times in ten, but another choice of orbitals often changes a share by 10 to 60% of itself, and typically moves a centre by 0.1 eV, or by 0.3 for an early metal's d and 0.7 for a metal's p."}, "notes": ["Our DFT code projects the states on free atoms' orbitals, made orthogonal by Löwdin's method, and our own script averages over energy, so counts and shares are approximate.", "A shell's centre is the mean energy of the middle 80% of its filled states, over all its element's atoms, and its marks are the means around their 10% and 90% points. Its count includes its share of the bonds, so a formally empty shell has one too.", "What a shell has below the lowest energy that is counted, as in the 2s bands of N, O and F, is left out, so its count can be short.", "Energies are from the Fermi level, and states are counted down to −12 eV. A shell may have gaps between its marks, so its centre is a mean and needn't be a level. Weight in a distant band can pull a mark far out, and the centre too.", "Densities of states are of both spins, and are converged to about 5%, except beside narrow peaks and in dips. Those at the Fermi level are averaged over about 0.1 eV, so beside a steep edge they take in its tail.", "The rest of the states lies in shells that aren't named, such as most elements' outer s, or in no orbital, as between the atoms. Most metals' empty p shells aren't projected on, so their neighbours' counts and shares take in part of that weight.", "The empty d shell of Ca is projected on for the shares, and not for the counts.", "The d shell of Ca is wide enough to take in part of the neighbours' states, so its weight at the Fermi level can be too high.", "These states are calculated without spin–orbit coupling, which would split Ta 5d."], "values": {"filled_shells": {"Ta 5d": {"electrons_per_atom": 2.9, "centre_eV": -4.91, "lower_mark_eV": -6.4, "upper_mark_eV": -1.1}, "Nb 4d": {"electrons_per_atom": 3.2, "centre_eV": -4.31, "lower_mark_eV": -6.4, "upper_mark_eV": -0.4}, "N 2p": {"electrons_per_atom": 4.3, "centre_eV": -4.48, "lower_mark_eV": -6.2, "upper_mark_eV": -2.9}}, "states_at_the_fermi_level_per_eV_per_atom": 0.38, "mean_states_per_eV_per_atom_in_ranges_from_the_fermi_level": {"−1.5 to 0 eV": 0.16, "−0.3 to 0 eV": 0.32, "0 to 0.3 eV": 0.49, "0 to 1.5 eV": 0.33}, "shares_at_the_fermi_level_percent": {"Nb 4d": 53, "N 2p": 20, "Ta 5d": 12, "Ca 3d": 11, "the rest": 4}, "states_at_the_fermi_level_per_eV_per_atom_of_its_element": {"Ca 3d": 0.17, "Ta 5d": 0.55, "Nb 4d": 1.22, "N 2p": 0.15}}, "structure": {"cell": {"a": 5.494, "b": 9.513, "c": 5.841, "beta": 108.28}, "sites": [["Ca", "2a", 0, 0, 0], ["Ca", "4g", 0, 0.3323, 0], ["Ta", "2d", 0, 0.5, 0.5], ["Nb", "4h", 0, 0.1664, 0.5], ["N", "4i", 0.243, 0, 0.7141], ["N", "8j", 0.2354, 0.3358, 0.7137]], "relaxed_in": "r²SCAN", "starting_structure": "a calculated one from the Alexandria database"}, "ground_state": {"method": "r²SCAN", "program": "our DFT code", "energy_above_hull_meV_per_atom": 28, "magnetic_order": "none"}, "notes_on_the_results": {"notes": ["Within 1.5 eV of the Fermi level the density of states, per eV and atom and averaged over about 0.1 eV, is highest (0.51) at +0.20 eV. It stays above half of that from −0.33 to +0.78 eV. Within 1.5 eV of the Fermi level it is lowest (0.030) at the lower end of that range."]}, "run_times": {"this_property": ["Our DFT code, r²SCAN single point with density of states, 2 runs (12 atoms, 448 k-points, 2,352-point k-mesh for the density of states): 32 to 34 s each on 16 vCPUs (AMD EPYC).", "Of these, the runs added for the analysis of the shells (methods run: r²SCAN) used 8.5 vCPU-minutes.", "Of these, the runs added for the analysis of the Fermi level (methods run: r²SCAN) used 9.1 vCPU-minutes.", "A calculation may also rest on runs that weren't added for it."]}}